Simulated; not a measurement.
{"formula": "Y6CmO12", "space_group": "R-3", "property": "relaxed structure and formation energy", "method": {"name": "r²SCAN", "program": "dft", "known_error": "On compounds of Pa to Cm in our tests, with or without rVV10, it missed over 50 measured formation enthalpies by 0.07 to 0.08 eV per atom and 147 volumes by 2.2% on average."}, "notes": ["DFT took every step of the relaxation. No distortion of lower symmetry was looked for, except any that an order of spins or orbitals brings, so the crystal may be unstable against one.", "The values with spin–orbit coupling rest on a further run, with no atom moved and the spins started along c. All the others leave it out. With Pa to Cm we haven't tested the coupling's effect on the formation energy against measurement, and it can differ much between functionals and between programs.", "The hull is built from a list of measured and predicted phases of these elements, in the same method. Most of those were relaxed by a learned potential and then loosely by DFT, which in a few left the potential's cell as it was.", "In our tests the cohesive energies of 22 transition metals missed by 0.4 eV per atom on average, and a compound carries its elements' errors in proportion.", "In our tests the cohesive energies of Th to Cm missed by up to 1 eV per atom.", "The density takes Cm's mass number as 247.", "A label such as O1 counts that element's sites, in the structure's order.", "Our list of phases has no other structure of this formula, so none was compared.", "Nearly all the compounds of Cm from which the hull is built are copies of like elements' compounds, so a missing competing phase is likelier than usual.", "A partly filled 5f shell has several states in r²SCAN, and a calculation can end in one that is up to 0.1 eV per atom above the lowest, with another gap and another ranking of the magnetic orders.", "The moments on curium are the spins alone, without the orbital moment, which opposes the spin and is usually as large or larger. The real moments on curium, and their order, may be quite different, or they may vanish.", "Curium has no stable isotope, so this crystal is radioactive.", "r²SCAN can choose the wrong magnetic order, or give one to a crystal that really has none."], "values": {"formation_energy_eV_per_atom": -3.521, "energy_above_hull_meV_per_atom": 14, "cohesive_energy_eV_per_atom": 6.82, "band_gap_eV": 0.97, "gap_is_direct": false, "least_direct_gap_eV": 1.01, "density_g_per_cm3": 6.08, "volume_Å3_per_atom": 13.98, "magnetic_order": "ferromagnetic", "kind_of_order_is_decided_in_this_method": true, "net_moment_μB_per_formula_unit": 4.0, "formation_energy_with_spin_orbit_eV_per_atom": -3.554, "band_gap_with_spin_orbit_eV": 1.04, "dimensions_of_bonding": 3, "is_polar": false, "nearest_neighbours_Å": {"Cm–O": 2.09, "Y–O": 2.21}, "neighbours": {"Y": "7 O at 2.21 to 2.66 Å", "Cm": "6 O at 2.09 Å [CmO₆ octahedron, angles 83 to 97°]", "O1": "4 Y at 2.21 to 2.30 Å", "O2": "1 Cm at 2.09 Å and 3 Y (1 at 2.37, 1 at 2.38 and 1 at 2.66 Å)"}, "shortest_distances_of_other_pairs_Å": {"Y–Y": 3.54, "Y–Cm": 3.66}, "lowest_mixture_of_other_formulas": [{"formula": "Y2O3", "space_group": "Ia-3", "share_of_atoms": 0.789, "formation_energy_eV_per_atom": -3.871, "structure_is_from": "the Materials Project"}, {"formula": "CmO2", "space_group": "Fm-3m", "share_of_atoms": 0.158, "formation_energy_eV_per_atom": -3.026}, {"formula": "O2", "space_group": "C2/m", "share_of_atoms": 0.053, "formation_energy_eV_per_atom": -0.028, "structure_is_from": "the Materials Project"}], "energy_above_that_mixture_meV_per_atom": 14}, "structure": {"cell": {"a": 9.899, "c": 9.391}, "sites": [["Y", "18f", 0.0398, 0.2525, 0.642], ["Cm", "3a", 0, 0, 0], ["O", "18f", 0.0313, 0.2221, 0.3993], ["O", "18f", 0.0425, 0.1995, 0.8883]], "relaxed_in": "r²SCAN", "before_relaxation": {"source": "a guess, made by putting other elements into another crystal's structure, with its cell estimated from like compounds, by learned potentials and a fit to DFT's volumes", "space_group": "R-3", "cell": {"a": 9.919, "c": 9.374}, "sites": [["Y", "18f", 0.0391, 0.2522, 0.6421], ["Cm", "3a", 0, 0, 0], ["O", "18f", 0.0308, 0.2219, 0.3989], ["O", "18f", 0.0383, 0.1947, 0.8877]]}}, "notes_on_the_results": {"notes": ["Through its 7 O, Y shares edges with 8 Y and 1 Cm, and corners with 2 Y and 1 Cm. Through its 6 O, Cm shares edges with 6 Y, and corners with 6 Y.", "The formation energy is relative to hcp Y (ferromagnetic in r²SCAN, unlike the real metal; the moments lower that metal by about 40 meV per Y atom), antiferromagnetic distorted double hcp Cm and O₂ molecules.", "The relaxed crystal is itself among the listed phases, one built by analogy with a form of Y₆UO₁₂.", "The band gap is indirect, from a point near k = (0.42, −0.34, 0.68) to the zone-boundary point k = (0.5, 0.5, 0). At their nearest, the two edges' k-points lie 0.24 Å⁻¹ apart. Both edges of the gap belong to the majority spin. The least direct gap within one spin lies at a point near k = (0.58, 0.37, 0.08). r²SCAN puts the filled 5f levels of curium too high and the empty ones too low, so the real gap may be much wider than r²SCAN's, as it was by 1.5 to 2 eV in our tests of three dioxides. Here k is in the reciprocal axes of the conventional cell."]}, "run_times": {"relaxation_and_ground_state": ["r²SCAN single point, 3 runs (19 atoms, spin-polarised): from 37 s (54 k-points, light settings) to 41 s (4×4×4 k-mesh, light settings) on 4 vCPUs (Intel Xeon), summing to 1.9 min.", "r²SCAN single point, 13 runs (spin-polarised): from 17 s (38 atoms, 3×3×3 k-mesh, light settings) to 11 min (76 atoms, 48 k-points) on 16 vCPUs (Intel Xeon), summing to 29 min.", "r²SCAN relaxation (19 atoms, 54 k-points, spin-polarised, 6 steps): 44 s on 16 vCPUs (Intel Xeon).", "r²SCAN single point with band energies, 4 runs (19 atoms, spin-polarised): from 19 s (54 k-points, bands at 16 k-points) to 66 s (192 k-points, bands at 47 k-points) on 16 vCPUs (Intel Xeon), summing to 2.7 min.", "r²SCAN+SOC single point with band energies (19 atoms, 54 k-points, bands at 16 k-points): 99 s on 16 vCPUs (Intel Xeon).", "Together these used 9.3 vCPU-hours."]}}